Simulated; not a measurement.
{"material": "amorphous Si₅₁Al₄₉ oxynitride with 29% N", "family": "silicate glasses and oxynitrides", "design": {"base": "Si", "second": "Al", "second_percent": 49, "third": null, "third_percent": 0, "fourth": null, "fourth_percent": 0, "nitrogen": 29}, "nominal_atomic_percent": {"Al": 19.35, "N": 17.55, "O": 42.97, "Si": 20.14}, "method": "One cell of this glass, which learned potentials quenched from the melt and DFT then relaxed. One cell's values scatter about the glass's. Springs kept the hot anions from pairing. So fast a quench leaves more disorder than a real glass has, and the composition may really crystallise or unmix. VASP then calculated the cells in r²SCAN+rVV10 at one k-point, without spin. A cell counts as relaxed if no force is over 0.15 eV/Å. A learned potential proposes how the ions follow a strain or a field, and directions in which it slides are pinned. That can leave one cell's modulus a fifth too high. The moduli are Voigt's averages, an upper bound. Neighbours are counted within 1.32 times the cation's usual distance to its three nearest anions, and their means are over the cations. The mean bond length averages each kind of bond's median. The formation energy is from the elements' crystals and molecules, whose runs had their own cutoff and k-meshes, with no correction. The electrons' responses are plain r²SCAN's. The spectrum is of independent electrons on a finer mesh, with the empty bands raised by HSE06's shift. Tauc's line is fitted where α is 30,000 to 200,000 per cm, and no gap is given where it ends well below the cells' lowest transitions. The index is at 633 nm, from ε∞ in a finite field, with that spectrum's dispersion.", "check_against_measurements": {"summary": "Against measurements on dense films and bulk glasses of oxides and oxynitrides, this method's mean error, and its root-mean-square error in a change, were: density 1% low and 5% (45 cases); Young's modulus 18% low and 21% (29 cases); index 1% high and 3% (34 cases); dielectric constant κ 3% low and 37% (76 cases); Tauc gap 13% low and 23% (31 cases, and 1 with no value). Over amorphous materials of all sorts, they were 1% high and 2% for 50 bond lengths, and 1% high and 13% for 53 coordination numbers. No formation energy or thermal conductivity was compared.", "properties": {"density": {"bar": "met", "least_change_taken_as_resolved": "12%"}, "Young's modulus": {"bar": "missed, with an error in a change of 21% (23% among films), against a bar of 11% and 64% for predicting no change", "least_change_taken_as_resolved": "26%"}, "refractive index": {"bar": "missed, with an error in a change of 4.1% among films, against a bar of 3.5% and 19% for predicting no change", "least_change_taken_as_resolved": "7%"}, "dielectric constant κ": {"bar": "missed, with an error in a change of 37% (45% among films), against a bar of 15% and 90% for predicting no change", "least_change_taken_as_resolved": "45%"}, "Tauc gap": {"bar": "missed, with an error in a change of 23%, against a bar of 9% and 39% for predicting no change", "least_change_taken_as_resolved": "26%"}, "mean bond length": {"bar": "missed, with an error in a change of 2.7% among films, against a bar of 2% and 22% for predicting no change", "least_change_taken_as_resolved": "4%"}, "mean coordination number": {"bar": "missed, with an error in a change of 13% (15% among films), against a bar of 10% and 69% for predicting no change", "least_change_taken_as_resolved": "17%"}}}, "atoms_in_the_cell": {"Al": 20, "N": 18, "O": 43, "Si": 20}, "density_g_per_cm3": 2.882, "youngs_modulus_gpa": 125.348, "mean_coordination": 4.15, "mean_bond_length_angstrom": 1.752, "formation_energy_ev_per_atom": -2.46, "static_dielectric_constant": 7.493, "refractive_index": 1.735, "tauc_gap_ev": 5.357, "bulk_modulus_gpa": 63.047, "shear_modulus_gpa": 53.63, "electronic_dielectric_constant": 2.953, "hse06_gap_between_levels_at_gamma_ev": 4.257, "failures": [], "structure_from_the_learned_potential": {"cubic_cell_side_angstrom": 10.571, "positions_angstrom": {"Al": [[5.491, 0.55, 3.57], [0.703, 9.007, 7.679], [8.483, 4.079, 0.158], [0.689, 1.328, 6.512], [4.54, 5.6, 6.065], [2.518, 6.861, 3.607], [10.117, 8.388, 3.6], [6.827, 8.964, 0.091], [7.58, 6.559, 9.341], [1.632, 8.765, 10.235], [5.438, 4.857, 0.452], [3.023, 5.134, 9.142], [3.099, 10.541, 8.853], [7.985, 2.633, 2.536], [0.03, 3.149, 8.491], [8.176, 0.99, 10.207], [5.814, 1.457, 1.144], [3.319, 10.317, 0.961], [2.219, 6.62, 6.547], [8.804, 7.765, 6.267]], "N": [[1.078, 4.881, 9.518], [5.594, 4.506, 4.829], [5.638, 7.999, 1.011], [5.239, 3.021, 0.474], [3.3, 1.016, 7.322], [10.245, 4.468, 4.082], [10.03, 4.435, 1.158], [1.255, 8.195, 4.112], [3.561, 3.398, 8.861], [4.958, 1.436, 5.065], [6.188, 8.057, 9.027], [4.258, 6.035, 10.158], [3.542, 8.972, 10.021], [1.249, 10.227, 8.927], [0.524, 2.265, 10.091], [7.794, 4.488, 2.793], [1.52, 10.203, 0.924], [2.598, 3.615, 0.81]], "O": [[5.326, 7.06, 6.589], [3.601, 1.059, 10.234], [9.37, 1.999, 3.293], [9.604, 9.147, 2.133], [0.763, 10.186, 6.09], [0.797, 2.063, 5.002], [9.698, 8.406, 7.515], [7.144, 5.254, 10.532], [7.937, 0.591, 5.889], [2.165, 5.377, 2.776], [8.851, 6.302, 5.393], [9.514, 6.765, 2.549], [3.254, 10.028, 4.999], [0.324, 7.445, 0.4], [0.697, 5.979, 6.248], [7.41, 2.931, 6.978], [1.231, 2.854, 2.653], [7.305, 5.55, 7.841], [7.574, 0.888, 8.58], [9.77, 1.688, 7.43], [1.272, 7.493, 8.834], [6.789, 0.12, 0.377], [9.592, 4.258, 6.843], [2.148, 8.376, 6.697], [5.286, 5.456, 2.164], [8.854, 3.632, 9.036], [6.424, 6.89, 3.589], [3.835, 7.714, 2.865], [3.2, 6.303, 5.118], [8.25, 7.902, 0.211], [3.311, 5.721, 7.518], [5.027, 9.738, 6.987], [9.326, 6.255, 9.218], [8.012, 2.435, 0.712], [4.582, 0.354, 2.033], [1.405, 2.766, 7.389], [7.253, 8.683, 6.467], [6.464, 9.787, 4.1], [3.673, 3.514, 6.148], [9.587, 0.064, 10.396], [3.709, 3.197, 3.428], [6.543, 1.712, 2.76], [8.95, 8.923, 4.813]], "Si": [[7.584, 9.762, 5.203], [5.271, 7.192, 2.42], [0.895, 3.727, 0.333], [0.287, 6.391, 9.56], [2.538, 3.839, 2.51], [1.869, 9.231, 5.284], [8.139, 4.219, 7.633], [9.509, 7.862, 1.219], [0.57, 0.537, 10.35], [3.718, 2.74, 10.389], [0.097, 2.789, 3.8], [4.579, 3.099, 4.815], [4.191, 0.306, 6.083], [9.443, 5.063, 2.66], [8.138, 1.481, 7.225], [3.061, 2.703, 7.458], [6.401, 5.218, 3.496], [10.046, 5.231, 5.586], [4.706, 7.657, 10.155], [5.835, 8.346, 7.32]]}}, "structure_relaxed_by_dft": {"cubic_cell_side_angstrom": 10.556, "positions_angstrom": {"Al": [[5.47, 0.547, 3.562], [0.691, 8.989, 7.651], [8.465, 4.078, 0.168], [0.725, 1.313, 6.525], [4.523, 5.568, 6.065], [2.523, 6.843, 3.594], [10.106, 8.37, 3.597], [6.834, 8.957, 0.085], [7.567, 6.55, 9.327], [1.625, 8.761, 10.209], [5.432, 4.862, 0.463], [3.016, 5.134, 9.139], [3.093, 10.53, 8.833], [7.976, 2.62, 2.546], [0.01, 3.159, 8.455], [8.159, 1.004, 10.181], [5.808, 1.457, 1.141], [3.306, 10.311, 0.956], [2.215, 6.614, 6.534], [8.768, 7.729, 6.261]], "N": [[1.081, 4.876, 9.504], [5.599, 4.506, 4.829], [5.649, 7.99, 1.012], [5.24, 3.028, 0.478], [3.252, 1.026, 7.293], [10.241, 4.447, 4.093], [10.02, 4.429, 1.16], [1.262, 8.171, 4.096], [3.568, 3.401, 8.846], [4.953, 1.44, 5.066], [6.183, 8.043, 9.019], [4.239, 6.033, 10.166], [3.538, 8.97, 10.004], [1.237, 10.216, 8.892], [0.502, 2.265, 10.064], [7.795, 4.483, 2.789], [1.513, 10.2, 0.902], [2.596, 3.599, 0.806]], "O": [[5.289, 7.048, 6.585], [3.607, 1.063, 10.209], [9.359, 1.988, 3.308], [9.597, 9.142, 2.137], [0.754, 10.16, 6.061], [0.83, 2.045, 5.01], [9.671, 8.381, 7.502], [7.13, 5.252, 10.52], [7.916, 0.575, 5.866], [2.153, 5.373, 2.751], [8.802, 6.253, 5.4], [9.518, 6.755, 2.557], [3.262, 10.009, 4.986], [0.332, 7.438, 0.398], [0.677, 5.999, 6.248], [7.415, 2.927, 6.931], [1.232, 2.846, 2.652], [7.289, 5.547, 7.822], [7.549, 0.891, 8.554], [9.765, 1.67, 7.409], [1.271, 7.489, 8.812], [6.775, 0.128, 0.367], [9.603, 4.244, 6.869], [2.154, 8.368, 6.68], [5.292, 5.458, 2.174], [8.822, 3.616, 9.031], [6.439, 6.897, 3.595], [3.839, 7.705, 2.864], [3.189, 6.275, 5.106], [8.248, 7.885, 0.208], [3.291, 5.711, 7.513], [4.994, 9.727, 7.001], [9.31, 6.235, 9.202], [8.003, 2.432, 0.723], [4.57, 0.357, 2.025], [1.397, 2.793, 7.378], [7.223, 8.658, 6.454], [6.437, 9.756, 4.083], [3.681, 3.536, 6.14], [9.557, 0.056, 10.369], [3.716, 3.199, 3.42], [6.527, 1.71, 2.764], [8.927, 8.88, 4.806]], "Si": [[7.563, 9.727, 5.184], [5.284, 7.198, 2.426], [0.893, 3.716, 0.328], [0.287, 6.382, 9.54], [2.537, 3.831, 2.501], [1.871, 9.216, 5.26], [8.123, 4.211, 7.625], [9.502, 7.855, 1.221], [0.556, 0.539, 10.323], [3.727, 2.743, 10.37], [0.114, 2.766, 3.813], [4.587, 3.101, 4.807], [4.179, 0.314, 6.078], [9.444, 5.047, 2.666], [8.133, 1.469, 7.197], [3.049, 2.721, 7.443], [6.411, 5.221, 3.505], [10.03, 5.214, 5.59], [4.694, 7.654, 10.155], [5.81, 8.33, 7.318]]}}, "run_times": ["melt and quench on the learned potential PET-MAD-S 1.6 (with VASP's single points, to correct its pressure), 6 runs (99 to 101 atoms): 4,730 to 7,321 s each on 4 vCPUs (AMD EPYC).", "r²SCAN+rVV10 relaxation in VASP, 6 runs (99 to 101 atoms): 180 to 434 s each on 16 vCPUs (AMD EPYC, Intel Xeon).", "r²SCAN response to a field in VASP, 4 runs (99 to 101 atoms): 401 to 999 s each on 16 vCPUs (AMD EPYC, Intel Xeon).", "r²SCAN+rVV10 force constants in VASP, 4 runs (99 to 101 atoms): 348 to 660 s each on 16 vCPUs (AMD EPYC, Intel Xeon).", "r²SCAN+rVV10 elastic constants in VASP, 6 runs (99 to 101 atoms): 532 to 988 s each on 16 vCPUs (AMD EPYC, Intel Xeon).", "HSE06 levels in VASP, 4 runs (99 to 101 atoms): 73 to 127 s each on 16 vCPUs (AMD EPYC, Intel Xeon).", "r²SCAN optical spectrum in VASP, 4 runs (99 to 101 atoms): 470 to 694 s each on 16 vCPUs (AMD EPYC)."]}